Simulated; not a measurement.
{"formula": "Ni2AlO4", "space_group": "Imma", "property": "relaxed structure and formation energy", "method": {"name": "r²SCAN+U (U = 2.4 eV on Ni)", "program": "dft", "known_error": "On oxides and halides with a U in our tests, it missed measured formation enthalpies by 0.03 eV per atom and volumes by 1% on average. Its competing phases and elements may have used one too. Put on one zero, their energies agreed within 0.13 meV per atom in nine of ten, but about one magnetic run in fifty ended in another state."}, "notes": ["A learned potential took the relaxation's first steps, and DFT finished it. No distortion of lower symmetry was looked for, except any that an order of spins or orbitals brings, so the crystal may be unstable against one.", "The hull is built from a list of measured and predicted phases of these elements, in the same method. Most of those were relaxed by a learned potential and then loosely by DFT, which in a few left the potential's cell as it was.", "The energies of the metals with a U, and of O₂, F₂ and Cl₂, each have a shift that is fitted to measured formation enthalpies.", "The states at the Fermi level are averaged over about 0.1 eV.", "A label such as Ni1 counts that element's sites, in the structure's order.", "The formation energy is relative to Ni's fitted energy, fcc Al and O₂'s fitted energy.", "r²SCAN+U can choose the wrong magnetic order, or give one to a crystal that really has none."], "caution": "Some of these results are doubtful; see the notes after them.", "values": {"formation_energy_eV_per_atom": -1.877, "energy_above_hull_meV_per_atom": 55, "band_gap_eV": 0.0, "states_at_fermi_level_per_eV_per_atom": 0.17, "unenhanced_sommerfeld_coefficient_mJ_per_K2_per_mol_of_atoms": 0.4, "density_g_per_cm3": 5.19, "volume_Å3_per_atom": 9.53, "magnetic_order": "ferrimagnetic", "kind_of_order_is_decided_in_this_method": true, "net_moment_μB_per_formula_unit": 1.0, "dimensions_of_bonding": 3, "is_polar": false, "nearest_neighbours_Å": {"Al–O": 1.89, "Ni–O": 1.91}, "neighbours": {"Ni1": "6 O (2 at 1.91 and 4 at 2.01 Å) [NiO₆ octahedron, angles 81 to 99°]", "Ni2": "4 O (2 at 1.94 and 2 at 1.96 Å) [NiO₄ tetrahedron, angles 104 to 132°]", "Al": "6 O (2 at 1.89 and 4 at 1.90 Å) [AlO₆ octahedron, angles 82 to 98°]", "O1": "1 Al at 1.89 Å and 3 Ni (1 at 1.94 and 2 at 2.01 Å)", "O2": "2 Al at 1.90 Å and 2 Ni at 1.91 and 1.96 Å"}, "shortest_distances_of_other_pairs_Å": {"Ni–Al": 2.83, "Al–Al": 2.87, "Ni–Ni": 3.04}, "lowest_mixture_of_other_formulas": [{"formula": "NiAl2O4", "space_group": "P4_122", "share_of_atoms": 0.5, "formation_energy_eV_per_atom": -2.794, "structure_is_from": "OQMD"}, {"formula": "Ni7O8", "space_group": "Fm-3m", "share_of_atoms": 0.459, "formation_energy_eV_per_atom": -1.166, "structure_is_from": "our own calculations"}, {"formula": "O2", "share_of_atoms": 0.041}], "energy_above_that_mixture_meV_per_atom": 55}, "structure": {"cell": {"a": 6.086, "b": 5.737, "c": 7.641}, "sites": [["Ni", "4c", 0.25, 0.25, 0.25], ["Ni", "4e", 0, 0.25, 0.6018], ["Al", "4a", 0, 0, 0], ["O", "8h", 0, 0.022, 0.247], ["O", "8i", 0.2059, 0.25, 0.002]], "relaxed_in": "r²SCAN+U (U = 2.4 eV on Ni)", "before_relaxation": {"source": "a calculated one from the Materials Project", "space_group": "Imma", "cell": {"a": 5.786, "b": 5.789, "c": 8.192}, "sites": [["Ni", "4c", 0.25, 0.25, 0.25], ["Ni", "4e", 0, 0.25, 0.6288], ["Al", "4a", 0, 0, 0], ["O", "8h", 0, 0.0076, 0.2337], ["O", "8i", 0.2243, 0.25, 0.0011]]}}, "notes_on_the_results": {"notes": ["Through its 6 O, Ni1 shares edges with 2 Ni and 4 Al, and corners with 6 Ni (Ni–O–Ni 106 to 121°). Through its 4 O, Ni2 shares corners with 6 Ni (Ni–O–Ni 106 to 121°) and 6 Al. Through its 6 O, Al shares edges with 4 Ni and 2 Al, and corners with 6 Ni.", "Another structure of this formula, one from the Materials Project in space group Fd-3m, lies 4 meV per atom below the crystal, which counts as a tie, and has nearly the same volume.", "Occupations of the d shells' natural orbitals, out of 1 for each spin, with U = 2.4 eV on Ni: Ni1, majority 1.00 × 2, 0.99, 0.93, 0.77 and minority 1.00 × 3, 0.29, 0.23; Ni2, majority 1.00 × 2, 0.99 × 3 and minority 0.99 × 2, 0.96, 0.14 × 2.", "The electrons with a U may settle in several states, and this is the lowest that a search found in this cell.", "It has no gap, as the valence and conduction bands overlap, by at least 0.49 eV.", "The crystal comes out as a metal with its U, which suits insulators: a U favours moments, and an order of charges or orbitals that would open a gap can be missed."]}, "run_times": {"relaxation_and_ground_state": ["The learned potential PET-OMat, first guess at the structure, which DFT may not use (14 atoms): 11 s on 4 vCPUs (AMD EPYC).", "r²SCAN+U single point, 12 runs (14 atoms): from 9 s (192 k-points, light settings) to 27 s (192 k-points, spin-polarised, light settings) on 4 vCPUs (AMD EPYC), summing to 3.0 min.", "r²SCAN+U single point, 13 runs (spin-polarised): from 9 s (28 atoms, 96 k-points, light settings) to 52 s (28 atoms, 360 k-points) on 16 vCPUs (AMD EPYC), summing to 4.3 min.", "r²SCAN+U search for the lowest filling of the orbitals, 3 runs (14 atoms, spin-polarised, light settings): from 11 s to 51 s (both of those: 3×3×3 k-mesh) on 4 vCPUs (AMD EPYC), summing to 94 s.", "r²SCAN+U relaxation, 4 runs (spin-polarised): from 14 s (14 atoms, 288 k-points, 3 steps) to 37 s (28 atoms, 150 k-points, 7 steps) on 16 vCPUs (AMD EPYC), summing to 97 s.", "r²SCAN+U single point with band energies, 6 runs (14 atoms, 720 k-points, spin-polarised): from 15 s (bands at 23 k-points) to 39 s (bands at 435 k-points) on 16 vCPUs (AMD EPYC), summing to 2.7 min.", "Together these used 2.6 vCPU-hours."]}}